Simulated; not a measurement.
{"formula": "ZnBe3Se4", "space_group": "P-43m", "property": "large polarons", "method": {"name": "r²SCAN, by Fröhlich's model and Feynman's solution of it, from the band masses, the Born charges and the vibrations at Γ", "program": "dft", "known_error": "In our tests on six simple semiconductors and halides, the electrons' coupling lay within 20% of the value that follows from measurements in five (listed by Devreese, arXiv:cond-mat/0004497) and was half of it in CuCl (whose measured phonon we took from memory), and holes, edges of d or f bands and compounds of Pb, Bi or Po weren't tested."}, "notes": ["Spin–orbit coupling is left out. Where an edge is made of the levels of Se, other than s levels, it can change that carrier's mass severalfold, and the other values change with the mass.", "Masses are in electron masses, at the polar phonons' energy from each band edge, and α is the Fröhlich coupling. The model leaves out short-range forces, which can trap a carrier whatever its α.", "The remaining notes are on the crystal's structure and ground state.", "The gap in r²SCAN is typically 20 to 30% too narrow, by our tests."], "values": {"electron_frohlich_coupling": 0.538, "electron_polaron_binding_meV": 29, "electron_polaron_mass_m_e": 0.47, "hole_frohlich_coupling": 0.689, "hole_polaron_binding_meV": 38, "hole_polaron_mass_m_e": 0.81, "mean_longitudinal_polar_phonon_meV": 54}, "structure": {"cell": {"a": 5.293}, "sites": [["Zn", "1a", 0, 0, 0], ["Be", "3c", 0, 0.5, 0.5], ["Se", "4e", 0.2618, 0.2618, 0.2618]], "relaxed_in": "r²SCAN", "starting_structure": "a calculated one, made by putting other elements into a structure from the Materials Project or the Crystallography Open Database and relaxing it with the learned potential PET-OMat"}, "ground_state": {"method": "r²SCAN", "program": "dft", "energy_above_hull_meV_per_atom": 25, "magnetic_order": "none"}, "notes_on_the_results": {"notes": ["ε∞ is 5.78 and ε₀ is 8.11, and 1/ε∞ − 1/ε₀, as a mean over directions, is 0.0498. The longitudinal polar modes that screen most lie between 30 and 70 meV.", "Electrons, at Γ: the conductivity mass is 0.43, and α uses ⟨√m⟩² = 0.44, over 3 bands. Summed over the polar modes, α is 0.54, and with a mean phonon of 54 meV the length √(ħ/2mω) is 12.6 Å. The polaron is bound by 29.3 meV, and its mass is 0.47. By direction and band, the masses run from about 0.30 to 1.1 or more, so one mass stands for them only roughly.", "Holes, at Γ: the conductivity mass is 0.71, and α uses ⟨√m⟩² = 0.73, over 3 bands. Summed over the polar modes, α is 0.69, and with a mean phonon of 54 meV the length √(ħ/2mω) is 9.9 Å. The polaron is bound by 37.6 meV, and its mass is 0.81. With the band's anisotropy, the coupling is taken to add to the polaron's mass as α = 0.76 would in a round band. By direction and band, the masses run from about 0.16 to 3.2 or more, so one mass stands for them only roughly."]}, "run_times": {"this_property": ["r²SCAN DFPT Γ-point phonons, permittivity and Born charges with their ground state (8 atoms, 54 k-points, further k-points of its own for the field's response): 44 s on 4 vCPUs (AMD EPYC).", "r²SCAN single point with band energies (8 atoms, 54 k-points, bands at 49 k-points): 11 s on 4 vCPUs (AMD EPYC).", "Together these used 3.7 vCPU-minutes."]}}